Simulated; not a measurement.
{"series": "Co in place of Ni at the interfaces of NiAl (CsCl type)", "what_changes": "the other material or the faces that meet", "about": "These values are gathered from the members' own records, and the series may have further members that aren't given here. A pair of members is compared in the methods that have both. The methods disagree on it if two put it in opposite orders, each by more than any stated margin, and it's otherwise too close to tell if one is within that margin. Signs are counted likewise. A percentage is null where the mean size is within the margin. Agreement between methods doesn't show that they're right.", "quantities": [{"quantity": "segregation energy, in eV: the guest's lowest form at the interface less its lowest in the bulk, so negative where it's bound", "methods_and_checks": ["r²SCAN relaxations, from a learned potential's search, with the other methods as single points on those structures, scaled to their own lattices. They're at 0 K, with one guest in a small periodic cell. A guest is kept to its named sort of site, in the bulk too, though it may prefer another. In our tests on 6 cases at interfaces, twice the area moved the lowest segregation energy by 0.04 eV on average (8% of the mean size, and at most 0.11 eV), and the change in the work of separation by 0.07 eV on average (8% of the mean size, and at most 0.18 eV). Harder searches on other potentials found a form over 0.05 eV lower, in the bulk or at the interface, in none of 20 random cases, and on the faces in 4 of 20. None of those tests had a compound wire or SiO2. Too few measurements could be compared to pass or fail our segregation energies at interfaces. Against the only one, a loosely measured enthalpy at Al's interface with Al₂O₃, r²SCAN bound the guest too weakly, by 57% of the measured size."], "members": [{"member": "coincidence interface of NiAl(110) with Si-terminated 3C-SiC(111)", "r²SCAN": -0.2, "PBEsol": -0.17, "RPBE": -0.15}, {"member": "coincidence interface of NiAl(110) with Ta-terminated WC-type TaN(0001)", "r²SCAN": -0.14, "RPBE": -0.02}, {"member": "coincidence interface of NiAl(110) with O-terminated α-quartz SiO2(0001)", "r²SCAN": -0.15}], "agreement": {"margin": 0.05, "RPBE against r²SCAN": {"on_each_member's_sign": {"agree": 1, "disagree": 0, "too_close_to_tell": 1}, "on_each_pair's_order": {"agree": 1, "disagree": 0}, "mean_difference": 0.085, "mean_absolute_difference_as_percent_of_the_mean_size": 50.0, "mean_absolute_difference_in_changes_between_members_as_percent_of_their_mean_size": 116.7}}}, {"quantity": "change in the ideal work of separation, in eV for each guest, when the interface is parted into two free faces, with the guest on the face of the wire", "methods_and_checks": ["r²SCAN relaxations, from a learned potential's search, with the other methods as single points on those structures, scaled to their own lattices. They're at 0 K, with one guest in a small periodic cell. A guest is kept to its named sort of site, in the bulk too, though it may prefer another. In our tests on 6 cases at interfaces, twice the area moved the lowest segregation energy by 0.04 eV on average (8% of the mean size, and at most 0.11 eV), and the change in the work of separation by 0.07 eV on average (8% of the mean size, and at most 0.18 eV). Harder searches on other potentials found a form over 0.05 eV lower, in the bulk or at the interface, in none of 20 random cases, and on the faces in 4 of 20. None of those tests had a compound wire or SiO2. This sort missed its lab check, of the sign of a guest's effect on adhesion. With the guest in the lowest form that counted on either face, r²SCAN (in some cases r²SCAN+rVV10) had the right sign in 12 of 13 cases where it lowers a measured adhesion, and in 6 of 11 where it raises one (3 of 11 before we found values on oxides' faces unsound, and stopped counting them). With the guest kept on the wire's face those were 9 of 13 and 9 of 11. Most of the measurements are loose, and a bare face can be far more reactive than a real one."], "members": [{"member": "coincidence interface of NiAl(110) with Si-terminated 3C-SiC(111)", "r²SCAN": 0.25, "PBEsol": 0.2, "RPBE": 0.19}, {"member": "coincidence interface of NiAl(110) with Ta-terminated WC-type TaN(0001)", "r²SCAN": 0.15, "RPBE": 0.05}, {"member": "coincidence interface of NiAl(110) with O-terminated α-quartz SiO2(0001)", "r²SCAN": 0.13}], "agreement": {"margin": 0.05, "RPBE against r²SCAN": {"on_each_member's_sign": {"agree": 1, "disagree": 0, "too_close_to_tell": 1}, "on_each_pair's_order": {"agree": 1, "disagree": 0}, "mean_difference": -0.08, "mean_absolute_difference_as_percent_of_the_mean_size": 40.0, "mean_absolute_difference_in_changes_between_members_as_percent_of_their_mean_size": 40.0}}}, {"quantity": "change in the ideal work of separation, in eV for each guest, when the interface is parted into two free faces, with the guest on the face of the other material", "methods_and_checks": ["r²SCAN relaxations, from a learned potential's search, with the other methods as single points on those structures, scaled to their own lattices. They're at 0 K, with one guest in a small periodic cell. A guest is kept to its named sort of site, in the bulk too, though it may prefer another. In our tests on 6 cases at interfaces, twice the area moved the lowest segregation energy by 0.04 eV on average (8% of the mean size, and at most 0.11 eV), and the change in the work of separation by 0.07 eV on average (8% of the mean size, and at most 0.18 eV). Harder searches on other potentials found a form over 0.05 eV lower, in the bulk or at the interface, in none of 20 random cases, and on the faces in 4 of 20. None of those tests had a compound wire or SiO2. This sort missed its lab check, of the sign of a guest's effect on adhesion. With the guest in the lowest form that counted on either face, r²SCAN (in some cases r²SCAN+rVV10) had the right sign in 12 of 13 cases where it lowers a measured adhesion, and in 6 of 11 where it raises one (3 of 11 before we found values on oxides' faces unsound, and stopped counting them). With the guest kept on the wire's face those were 9 of 13 and 9 of 11. Most of the measurements are loose, and a bare face can be far more reactive than a real one."], "members": [{"member": "coincidence interface of NiAl(110) with Si-terminated 3C-SiC(111)", "r²SCAN": 1.44, "PBEsol": 1.44, "RPBE": 1.24}, {"member": "coincidence interface of NiAl(110) with Ta-terminated WC-type TaN(0001)", "r²SCAN": 0.9, "RPBE": 0.76}], "agreement": {"margin": 0.05, "RPBE against r²SCAN": {"on_each_member's_sign": {"agree": 2, "disagree": 0}, "on_each_pair's_order": {"agree": 1, "disagree": 0}, "mean_difference": -0.17, "mean_absolute_difference_as_percent_of_the_mean_size": 14.5, "mean_absolute_difference_in_changes_between_members_as_percent_of_their_mean_size": 11.1}}}]}